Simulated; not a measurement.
{"material": "YNi₃ on GaN(0001)", "family": "contacts to nitride semiconductors", "design": {"semiconductor": "GaN", "face": "(0001)", "contact": "YNi3"}, "name": "YNi₃ on GaN(0001)", "semiconductor": "GaN", "semiconductor_face": "(0001)", "contact": "YNi3", "contact_structure": "relaxed from COD 2310248", "contact_space_group": "R-3m", "spin": "none, so any magnetic order is left out", "terminating_element": null, "segregated_element": null, "method": "Periodic cells of alternating semiconductor and contact, each with two interfaces and its own orientation of the contact, which takes the strain. The learned potential PET-MAD chose each cell's endings and arrangement. Our DFT code then relaxed all but the semiconductor's middle in r²SCAN (PAW, 480 eV). A barrier joins r²SCAN's Fermi level to the bulk's HSE06 band edges through the electrostatic potential in that middle, with spin–orbit coupling in the valence edge. It is the named face's, and the interface energy is the mean of that face's and the opposite one's. The interface energy is against the bulk semiconductor and the strained contact, whose strain energy is the learned potential's, at the chemical potentials given, and against the pure element for any added atoms. A relaxation has settled once its forces are under 0.12 eV/Å and the next step promises under 0.03 eV, or once they are under 0.35 eV/Å and two steps have gained under 0.03 eV.", "check_against_measurements": {"summary": "This method failed its comparison with measurements on such contacts. Against published electron barriers of 13 contacts on GaN and AlN, it was 1.16 eV off (root mean square), though studies of n-type and p-type layers differ by more than that among themselves. Within one study, the difference between two contacts was 1.00 eV off, which is worse than the 0.42 eV of predicting none. AlGaN₂, BN, most compounds and interface energies are unchecked. That comparison came before the search was made to favour stoichiometric faces, and a rerun of most of its cases was still worse than predicting none. The calculated gaps of GaN and AlN are 3.15 and 5.61 eV, against a measured 3.43 (Liu et al., MRS Proceedings) and 6.02 (Physical Review B 82, 075208, 2010). So these values are this method's, and aren't known to be a real contact's.", "properties": {}}, "notes": ["on this polar face the barrier is rough, as the potential's slope in the semiconductor's middle is followed in a straight line to the face", "every interface is clean and at 0 K; the search lets the outer 3 to 4 Å of each crystal mix, which for a reactive metal can take up most or all of the contact, as that may be only 11 Å thick", "the search is short and can miss the lowest arrangement, and the barriers have no image lowering or band bending", "the k-mesh is shifted to leave out the zone's centre, so states at a band's very edge aren't sampled; a negative barrier means that the Fermi level lies in the band, and its size is rough", "VASP supplied the band edges' small steps from the k-mesh to the true extrema, and the spin–orbit shift", "the search could add or remove outer atoms, so the element that meets the contact needn't be the one that usually ends this face"], "caution": "Some of these results are doubtful; see the notes after them.", "electron_barrier_eV": 1.52, "hole_barrier_eV": 1.63, "hse06_band_gap_eV": 3.15, "interface_energy_J_per_m2": 1.03, "values_are": "means over the cells", "cells_without_a_result": 0, "barrier_standard_error_eV": 0.27, "barrier_standard_error_is": "from the 0.27 eV by which such a contact's cells usually scatter", "chemical_potentials_against_the_elements_eV": {"Ga": -0.65, "N": -0.65, "Y": -0.72, "Ni": -0.24}, "cells": [{"contact_face": "(0001)", "contact_strains_percent": [-1.2, -1.2], "area_angstrom2": 61.6, "formula": "Ga53N55Ni58Y24", "electron_barrier_eV": 1.52, "hole_barrier_eV": 1.63, "interface_energy_J_per_m2": 1.03, "rough_electron_barrier_at_the_opposite_face_eV": 1.13, "depth_of_the_deepest_atom_whose_bonding_differs_from_the_bulks_angstrom": 5.2, "k_mesh": [4, 4, 1], "largest_force_eV_per_angstrom": 0.119, "relaxation_settled": true, "thickest_mixed_layer_angstrom": 1.8, "contact_atoms": 82, "contact_atoms_over_3.6_angstrom_from_the_semiconductors": 59, "structure_from_the_learned_potential": {"lattice_angstrom": [[-1.594, 8.284, 0.0], [-6.377, -5.523, 0.0], [-0.64, -0.178, 40.571]], "species": ["Ni", "Ni", "Ni", "Ni", "Ni", "Ni", "Ni", "Ni", "Ni", "Y", "Y", "Y", "Ni", "Ni", "Ni", "Ni", "N", "Y", "Y", "Ga", "Ga", "Ga", "Ga", "N", "N", "N", "N", "N", "N", "N", "Ga", "Ga", "Ga", "Ga", "Ga", "Ga", "Ga", "N", "N", "N", "N", "N", "N", "N", "Ga", "Ga", "Ga", "Ga", "Ga", "Ga", "Ga", "N", "N", "N", "N", "N", "N", "N", "Ga", "Ga", "Ga", "Ga", "Ga", "Ga", "Ga", "N", "N", "N", "N", "N", "N", "N", "Ga", "Ga", "Ga", "Ga", "Ga", "Ga", "Ga", "N", "N", "N", "N", "N", "N", "N", "Ga", "Ga", "Ga", "Ga", "Ga", "Ga", "Ga", "N", "N", "N", "N", "N", "N", "N", "Ga", "Ga", "Ga", "Ga", "Ga", "Ga", "Ga", "Ga", "Ga", "Ga", "N", "N", "N", "Ga", "N", "N", "N", "N", "Ga", "Ga", "Ga", "Y", "N", "Y", "N", "Y", "N", "Y", "N", "N", "Ni", "Ni", "Y", "Ni", "Y", "Y", "Ni", "Ni", "Ni", "Ni", "Ni", "Ni", "Ni", "Ni", "Ni", "Ni", "Ni", "Ni", "Y", "Y", "Y", "Ni", "Ni", "Ni", "Ni", "Ni", "Ni", "Ni", "Ni", "Ni", "Ni", "Ni", "Ni", "Y", "Y", "Y", "Ni", "Ni", "Ni", "Y", "Y", "Y", "Ni", "Ni", "Ni", "Ni", "Ni", "Ni", "Ni", "Ni", "Ni", "Ni", "Ni", "Ni", "Y", "Y", "Y", "Ni", "Ni", "Ni"], "cartesian_positions_angstrom": [[-1.839, 1.337, -14.078], [-1.013, 3.651, -14.058], [-6.606, 0.373, -14.005], [-5.851, 2.698, -13.998], [-4.218, 0.84, -13.996], [-2.617, 5.482, -13.972], [-2.631, -0.97, -13.971], [-5.804, -3.725, -13.992], [-5.038, 5.035, -13.956], [-3.487, 3.212, -12.568], [-1.87, 7.787, -12.468], [-4.92, -1.497, -12.413], [-0.763, 2.3, -12.088], [-5.567, 1.261, -12.035], [-3.91, 5.941, -11.831], [-6.174, 4.019, -11.767], [-2.147, 2.708, -10.847], [-1.266, 4.636, -10.324], [-3.349, 1.002, -10.14], [-6.339, -4.019, -10.082], [-6.448, 2.026, -10.08], [-4.827, 4.791, -10.039], [-1.338, -1.131, -9.97], [-6.384, -3.688, -8.163], [-4.772, 4.616, -8.125], [-1.573, 4.607, -8.099], [-4.768, -0.878, -8.169], [-6.369, 1.872, -8.118], [-3.204, 1.784, -8.041], [-1.601, -0.933, -8.035], [-1.622, 2.75, -7.505], [-4.799, -2.692, -7.525], [-6.332, -0.002, -7.471], [-4.762, 2.762, -7.464], [-3.159, 5.493, -7.435], [-6.371, -5.514, -7.433], [-3.228, -0.048, -7.357], [-4.788, -2.76, -5.548], [-6.373, 0.011, -5.515], [-3.185, -0.012, -5.447], [-4.784, 2.772, -5.515], [0.003, 0.003, -5.501], [-1.585, 2.756, -5.534], [-3.189, 5.515, -5.498], [-6.374, -3.673, -4.873], [-1.585, 4.595, -4.878], [-4.794, -0.929, -4.862], [-6.369, 1.844, -4.864], [-1.584, -0.93, -4.853], [-3.182, 1.852, -4.871], [-4.795, 4.609, -4.871], [-6.377, -3.682, -2.917], [-1.594, 4.602, -2.917], [-4.783, -0.92, -2.917], [-6.377, 1.841, -2.917], [-1.594, -0.92, -2.917], [-3.188, 1.841, -2.917], [-4.783, 4.602, -2.917], [-4.783, -2.761, -2.277], [-6.377, 0.0, -2.277], [-3.188, 0.0, -2.277], [-4.783, 2.761, -2.277], [0.0, 0.0, -2.277], [-1.594, 2.761, -2.277], [-3.188, 5.522, -2.277], [-4.783, -2.761, -0.32], [-6.377, 0.0, -0.32], [-3.188, 0.0, -0.32], [-4.783, 2.761, -0.32], [0.0, 0.0, -0.32], [-1.594, 2.761, -0.32], [-3.188, 5.522, -0.32], [-6.377, -3.682, 0.32], [-1.594, 4.602, 0.32], [-4.783, -0.92, 0.32], [-6.377, 1.841, 0.32], [-1.594, -0.92, 0.32], [-3.188, 1.841, 0.32], [-4.783, 4.602, 0.32], [-6.377, -3.682, 2.277], [-1.594, 4.602, 2.277], [-4.783, -0.92, 2.277], [-6.377, 1.841, 2.277], [-1.594, -0.92, 2.277], [-3.188, 1.841, 2.277], [-4.783, 4.602, 2.277], [-4.783, -2.761, 2.917], [-6.377, 0.0, 2.917], [-3.188, 0.0, 2.917], [-4.783, 2.761, 2.917], [0.0, 0.0, 2.917], [-1.594, 2.761, 2.917], [-3.188, 5.522, 2.917], [-4.814, -2.702, 4.881], [-6.372, 0.015, 4.942], [-3.194, 0.016, 5.029], [-4.798, 2.725, 4.816], [0.001, -0.056, 4.852], [-1.593, 2.731, 4.801], [-3.137, 5.535, 4.906], [-6.393, -3.703, 5.514], [-1.541, 4.523, 5.6], [-4.83, -0.906, 5.66], [-6.376, 1.853, 5.572], [-1.568, -0.935, 5.595], [-3.18, 1.936, 5.494], [-4.789, 4.643, 5.387], [-4.832, 3.672, 7.447], [-3.176, 0.398, 7.828], [-1.573, 8.992, 7.699], [-3.182, 2.307, 7.605], [-6.335, 2.278, 7.591], [-1.539, -0.599, 7.705], [-1.37, 3.457, 7.879], [-4.802, -0.638, 7.75], [-6.405, -3.235, 8.878], [-4.724, 4.961, 8.925], [-1.489, 5.119, 8.983], [-6.19, 0.595, 8.686], [-4.724, -2.202, 8.991], [-3.149, 6.152, 9.04], [-4.312, 2.892, 10.031], [-5.356, 0.949, 10.405], [-3.459, -0.006, 11.253], [-4.764, -1.958, 11.037], [-5.834, -3.993, 10.97], [-3.194, 6.582, 11.037], [-1.572, 4.641, 11.182], [-2.488, 2.46, 11.334], [-5.523, 3.522, 11.816], [-2.477, 7.446, 12.49], [-5.717, -1.587, 12.599], [-4.738, 5.497, 12.624], [-3.866, 2.977, 12.672], [-6.14, 1.489, 12.639], [-1.447, 2.011, 13.31], [-0.601, 4.424, 14.517], [-4.599, -0.669, 14.455], [-2.178, 6.181, 14.482], [-2.228, -0.324, 14.48], [-1.402, 8.472, 14.522], [-5.398, -2.985, 14.575], [-5.368, 3.448, 14.563], [-3.798, 1.569, 14.594], [-2.956, 3.92, 14.625], [-1.908, 4.881, 16.523], [-3.514, 0.166, 16.491], [-6.734, 3.907, 16.499], [-4.596, 5.732, 16.335], [-6.174, 1.162, 16.344], [-1.41, 2.073, 16.543], [-5.65, -1.576, 16.505], [-2.477, 7.566, 16.494], [-4.07, 2.987, 16.532], [-2.993, 3.905, 18.476], [-4.591, -0.695, 18.47], [-1.412, 8.512, 18.469], [-2.2, 6.219, 18.483], [-3.787, 1.601, 18.467], [-5.396, -2.989, 18.47], [-0.602, 4.367, 18.483], [-2.194, -0.233, 18.474], [-5.393, 3.447, 18.471], [-4.594, 5.748, 19.823], [-6.184, 1.146, 19.828], [-1.401, 2.066, 19.886], [-1.935, 4.833, 20.548], [-3.528, 0.22, 20.546], [-6.717, 3.908, 20.546], [-5.648, -1.611, 21.238], [-2.464, 7.582, 21.235], [-4.067, 2.988, 21.218], [-0.872, 5.752, 22.619], [-2.465, 1.144, 22.618], [-5.648, 4.83, 22.618], [-1.67, 3.45, 22.615], [-3.262, -1.161, 22.618], [-6.448, 2.526, 22.622], [-3.272, 5.29, 22.612], [-4.859, 0.687, 22.616], [-0.069, 1.606, 22.622], [-4.588, 5.746, 24.606], [-6.184, 1.141, 24.593], [-1.384, 2.072, 24.57], [-5.662, -1.616, 24.661], [-2.459, 7.602, 24.647], [-4.052, 2.975, 24.61], [-1.967, 4.853, 24.585], [-3.541, 0.193, 24.589], [-6.689, 3.919, 24.6]]}, "structure_relaxed_in_r2scan": {"lattice_angstrom": [[-1.594, 8.284, 0.0], [-6.377, -5.523, 0.0], [-0.636, -0.174, 40.588]], "species": ["Ni", "Ni", "Ni", "Ni", "Ni", "Ni", "Ni", "Ni", "Ni", "Y", "Y", "Y", "Ni", "Ni", "Ni", "Ni", "N", "Y", "Y", "Ga", "Ga", "Ga", "Ga", "N", "N", "N", "N", "N", "N", "N", "Ga", "Ga", "Ga", "Ga", "Ga", "Ga", "Ga", "N", "N", "N", "N", "N", "N", "N", "Ga", "Ga", "Ga", "Ga", "Ga", "Ga", "Ga", "N", "N", "N", "N", "N", "N", "N", "Ga", "Ga", "Ga", "Ga", "Ga", "Ga", "Ga", "N", "N", "N", "N", "N", "N", "N", "Ga", "Ga", "Ga", "Ga", "Ga", "Ga", "Ga", "N", "N", "N", "N", "N", "N", "N", "Ga", "Ga", "Ga", "Ga", "Ga", "Ga", "Ga", "N", "N", "N", "N", "N", "N", "N", "Ga", "Ga", "Ga", "Ga", "Ga", "Ga", "Ga", "Ga", "Ga", "Ga", "N", "N", "N", "Ga", "N", "N", "N", "N", "Ga", "Ga", "Ga", "Y", "N", "Y", "N", "Y", "N", "Y", "N", "N", "Ni", "Ni", "Y", "Ni", "Y", "Y", "Ni", "Ni", "Ni", "Ni", "Ni", "Ni", "Ni", "Ni", "Ni", "Ni", "Ni", "Ni", "Y", "Y", "Y", "Ni", "Ni", "Ni", "Ni", "Ni", "Ni", "Ni", "Ni", "Ni", "Ni", "Ni", "Ni", "Y", "Y", "Y", "Ni", "Ni", "Ni", "Y", "Y", "Y", "Ni", "Ni", "Ni", "Ni", "Ni", "Ni", "Ni", "Ni", "Ni", "Ni", "Ni", "Ni", "Y", "Y", "Y", "Ni", "Ni", "Ni"], "cartesian_positions_angstrom": [[-1.829, 1.322, -14.073], [-0.997, 3.645, -14.041], [-6.598, 0.365, -13.982], [-5.847, 2.694, -14.014], [-4.215, 0.839, -13.994], [-2.614, 5.473, -13.983], [-2.628, -0.971, -13.976], [-5.803, -3.739, -13.995], [-5.038, 5.028, -13.962], [-3.482, 3.22, -12.577], [-1.868, 7.778, -12.461], [-4.91, -1.508, -12.399], [-0.792, 2.291, -12.066], [-5.556, 1.282, -12.031], [-3.923, 5.943, -11.845], [-6.15, 3.994, -11.773], [-2.199, 2.722, -10.843], [-1.257, 4.616, -10.315], [-3.384, 1.004, -10.129], [-6.273, -3.972, -10.091], [-6.466, 2.015, -10.073], [-4.818, 4.804, -10.045], [-1.379, -1.165, -9.983], [-6.383, -3.686, -8.17], [-4.775, 4.62, -8.127], [-1.578, 4.605, -8.1], [-4.77, -0.874, -8.166], [-6.376, 1.873, -8.116], [-3.213, 1.787, -8.036], [-1.6, -0.93, -8.054], [-1.627, 2.749, -7.51], [-4.795, -2.689, -7.528], [-6.334, -0.001, -7.476], [-4.771, 2.767, -7.466], [-3.162, 5.499, -7.439], [-6.378, -5.513, -7.437], [-3.228, -0.048, -7.363], [-4.789, -2.759, -5.546], [-6.375, 0.012, -5.511], [-3.184, -0.013, -5.446], [-4.784, 2.772, -5.51], [0.002, 0.004, -5.501], [-1.587, 2.757, -5.531], [-3.188, 5.515, -5.496], [-6.376, -3.672, -4.875], [-1.586, 4.595, -4.878], [-4.795, -0.928, -4.863], [-6.37, 1.844, -4.866], [-1.585, -0.93, -4.854], [-3.183, 1.85, -4.873], [-4.796, 4.609, -4.873], [-6.377, -3.682, -2.917], [-1.594, 4.602, -2.917], [-4.783, -0.92, -2.917], [-6.377, 1.841, -2.917], [-1.594, -0.92, -2.917], [-3.188, 1.841, -2.917], [-4.783, 4.602, -2.917], [-4.783, -2.761, -2.277], [-6.377, 0.0, -2.277], [-3.188, 0.0, -2.277], [-4.783, 2.761, -2.277], [0.0, 0.0, -2.277], [-1.594, 2.761, -2.277], [-3.188, 5.522, -2.277], [-4.783, -2.761, -0.32], [-6.377, 0.0, -0.32], [-3.188, 0.0, -0.32], [-4.783, 2.761, -0.32], [0.0, 0.0, -0.32], [-1.594, 2.761, -0.32], [-3.188, 5.522, -0.32], [-6.377, -3.682, 0.32], [-1.594, 4.602, 0.32], [-4.783, -0.92, 0.32], [-6.377, 1.841, 0.32], [-1.594, -0.92, 0.32], [-3.188, 1.841, 0.32], [-4.783, 4.602, 0.32], [-6.377, -3.682, 2.277], [-1.594, 4.602, 2.277], [-4.783, -0.92, 2.277], [-6.377, 1.841, 2.277], [-1.594, -0.92, 2.277], [-3.188, 1.841, 2.277], [-4.783, 4.602, 2.277], [-4.783, -2.761, 2.917], [-6.377, 0.0, 2.917], [-3.188, 0.0, 2.917], [-4.783, 2.761, 2.917], [0.0, 0.0, 2.917], [-1.594, 2.761, 2.917], [-3.188, 5.522, 2.917], [-4.811, -2.704, 4.865], [-6.367, 0.018, 4.929], [-3.19, 0.017, 5.025], [-4.793, 2.728, 4.805], [0.005, -0.068, 4.834], [-1.585, 2.726, 4.798], [-3.136, 5.532, 4.893], [-6.386, -3.718, 5.515], [-1.538, 4.525, 5.622], [-4.831, -0.908, 5.645], [-6.372, 1.861, 5.568], [-1.562, -0.937, 5.59], [-3.177, 1.945, 5.486], [-4.786, 4.653, 5.406], [-4.836, 3.673, 7.456], [-3.177, 0.407, 7.823], [-1.583, 9.002, 7.688], [-3.197, 2.316, 7.632], [-6.334, 2.276, 7.596], [-1.555, -0.601, 7.701], [-1.409, 3.484, 7.879], [-4.803, -0.624, 7.752], [-6.433, -3.216, 8.876], [-4.735, 4.928, 8.976], [-1.51, 5.128, 9.015], [-6.208, 0.593, 8.674], [-4.731, -2.213, 8.947], [-3.168, 6.151, 9.024], [-4.316, 2.86, 10.015], [-5.416, 0.938, 10.424], [-3.496, -0.028, 11.262], [-4.772, -1.959, 11.022], [-5.845, -3.969, 10.928], [-3.233, 6.621, 11.031], [-1.543, 4.67, 11.157], [-2.49, 2.474, 11.324], [-5.538, 3.523, 11.816], [-2.497, 7.451, 12.478], [-5.7, -1.605, 12.598], [-4.741, 5.471, 12.59], [-3.846, 2.976, 12.684], [-6.139, 1.516, 12.624], [-1.452, 2.019, 13.283], [-0.6, 4.424, 14.522], [-4.596, -0.667, 14.44], [-2.184, 6.197, 14.468], [-2.224, -0.314, 14.491], [-1.404, 8.489, 14.54], [-5.398, -2.974, 14.592], [-5.375, 3.462, 14.562], [-3.795, 1.564, 14.608], [-2.951, 3.931, 14.642], [-1.906, 4.901, 16.53], [-3.518, 0.157, 16.502], [-6.71, 3.897, 16.514], [-4.596, 5.734, 16.332], [-6.178, 1.165, 16.334], [-1.402, 2.079, 16.549], [-5.638, -1.554, 16.514], [-2.488, 7.557, 16.504], [-4.081, 2.994, 16.547], [-2.985, 3.906, 18.488], [-4.59, -0.69, 18.486], [-1.414, 8.513, 18.475], [-2.197, 6.223, 18.496], [-3.781, 1.607, 18.475], [-5.398, -2.985, 18.473], [-0.6, 4.368, 18.486], [-2.193, -0.225, 18.48], [-5.393, 3.452, 18.486], [-4.591, 5.753, 19.821], [-6.18, 1.15, 19.828], [-1.396, 2.066, 19.898], [-1.932, 4.836, 20.556], [-3.526, 0.225, 20.557], [-6.716, 3.911, 20.548], [-5.648, -1.604, 21.254], [-2.464, 7.58, 21.252], [-4.063, 2.993, 21.23], [-0.871, 5.757, 22.631], [-2.461, 1.146, 22.628], [-5.649, 4.831, 22.621], [-1.666, 3.451, 22.62], [-3.26, -1.161, 22.628], [-6.442, 2.528, 22.636], [-3.264, 5.288, 22.627], [-4.854, 0.691, 22.627], [-0.065, 1.601, 22.631], [-4.59, 5.743, 24.612], [-6.185, 1.132, 24.604], [-1.376, 2.078, 24.578], [-5.657, -1.613, 24.685], [-2.455, 7.602, 24.673], [-4.051, 2.977, 24.624], [-1.958, 4.855, 24.605], [-3.542, 0.191, 24.601], [-6.692, 3.944, 24.612]]}}], "notes_on_the_results": {"known_limit": "This design's search didn't favour stoichiometric faces.", "notes": ["in cell 1 one or more of the contact's atoms have at least four N neighbours, as in their nitride, which the mixed layer's thickness can miss; the barrier is that of this reacted interface", "the chemical potentials given are in the middle of the range that the two crystals allow; the search could add or remove atoms at those, as if from a reservoir, and the interface energy includes what that gained; had the two crystals been their only source, with pure elements left over, the same cells would give about 1.6 J/m², or less if those elements reacted in turn", "in its cell the two crystals have mixed, so the interface isn't abrupt: the barrier there is that of the mixed layer found, and not of the contact's own crystal and face, and the interface energy includes the heat of that reaction, as far as this thin cell and short search let it go"]}, "run_times": ["structure search with the learned potential PET-MAD (190 atoms): 1,149 s on 16 vCPUs (AMD EPYC).", "r²SCAN relaxation in our DFT code (190 atoms): 179 s on 16 vCPUs (AMD EPYC).", "r²SCAN single point in our DFT code (190 atoms): 385 s on 60 vCPUs (AMD EPYC)."]}